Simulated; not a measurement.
{"material": "amorphous La₅₇Y₄₃ oxynitride with 30% N", "family": "amorphous high-κ oxides", "design": {"base": "La", "second": "Y", "second_percent": 43, "third": null, "third_percent": 0, "fourth": null, "fourth_percent": 0, "nitrogen": 30}, "nominal_atomic_percent": {"La": 24.74, "N": 16.98, "O": 39.62, "Y": 18.66}, "method": "The learned potential PET-MAD-S 1.6 cooled 6 melts of about 98 atoms (starting temperature 3800 to 4500 K) at 93 to 280 K/ps, with its pressure corrected to DFT's, to 45% of their starting temperature, and then to 300 K in a few ps. r²SCAN+rVV10 then relaxed each glass's atoms and volume at 0 K. Springs kept the hot anions from pairing. So fast a quench leaves more disorder than a real glass has, and the composition may really crystallise or unmix. VASP then calculated the cells in r²SCAN+rVV10 at one k-point, without spin. A cell counts as relaxed if no force is over 0.15 eV/Å. A learned potential proposes how the ions follow a strain or a field, and directions in which it slides are pinned. That can leave one cell's modulus a fifth too high. The moduli are Voigt's averages, an upper bound. Neighbours are counted within 1.32 times the cation's usual distance to its three nearest anions, and their means are over the cations. The mean bond length averages each kind of bond's median. The formation energy is from the elements' crystals and molecules, whose runs had their own cutoff and k-meshes, with no correction. The electrons' responses are plain r²SCAN's. The spectrum is of independent electrons on a finer mesh, with the empty bands raised by HSE06's shift. Tauc's line is fitted where α is 30,000 to 200,000 per cm, and no gap is given where it ends well below the cells' lowest transitions. The index is at 633 nm, from ε∞ in a finite field, with that spectrum's dispersion.", "check_against_measurements": {"summary": "Against measurements on dense films and bulk glasses of oxides and oxynitrides, this method's mean error, and its root-mean-square error in a change, were: density 1% low and 5% (45 cases); Young's modulus 18% low and 21% (29 cases); index 1% high and 3% (34 cases); dielectric constant κ 3% low and 37% (76 cases); Tauc gap 13% low and 23% (31 cases, and 1 with no value). Over amorphous materials of all sorts, they were 1% high and 2% for 50 bond lengths, and 1% high and 13% for 53 coordination numbers. No formation energy or thermal conductivity was compared.", "properties": {"density": {"bar": "met", "least_change_taken_as_resolved": "12%"}, "Young's modulus": {"bar": "missed, with an error in a change of 21% (23% among films), against a bar of 11% and 64% for predicting no change", "least_change_taken_as_resolved": "26%"}, "refractive index": {"bar": "missed, with an error in a change of 4.1% among films, against a bar of 3.5% and 19% for predicting no change", "least_change_taken_as_resolved": "7%"}, "dielectric constant κ": {"bar": "missed, with an error in a change of 37% (45% among films), against a bar of 15% and 90% for predicting no change", "least_change_taken_as_resolved": "57%"}, "Tauc gap": {"bar": "missed, with an error in a change of 23%, against a bar of 9% and 39% for predicting no change", "least_change_taken_as_resolved": "26%"}, "mean bond length": {"bar": "missed, with an error in a change of 2.7% among films, against a bar of 2% and 22% for predicting no change", "least_change_taken_as_resolved": "4%"}, "mean coordination number": {"bar": "missed, with an error in a change of 13% (15% among films), against a bar of 10% and 69% for predicting no change", "least_change_taken_as_resolved": "17%"}}}, "known_limit": "In the comparison with measurements, five of nine films with much La or Zr had a calculated κ of 1.6 to 1.8 times the measured one, though two of LaLuO₃ had a third too little. So a rise in κ that comes from adding either may not be real.", "caution": "Some of these results are doubtful; see the notes after them.", "density_g_per_cm3": {"mean": 5.698, "standard_error": 0.04, "cells": 5}, "youngs_modulus_gpa": {"mean": 72.567, "standard_error": 2.836, "cells": 5}, "refractive_index": {"mean": 2.297, "standard_error": 0.016, "cells": 3}, "static_dielectric_constant": {"mean": 25.824, "standard_error": 2.326, "cells": 3}, "tauc_gap_ev": {"mean": 3.042, "standard_error": 0.043, "cells": 3}, "mean_coordination": {"mean": 5.563, "standard_error": 0.027, "cells": 5}, "mean_bond_length_angstrom": {"mean": 2.398, "standard_error": 0.004, "cells": 5}, "formation_energy_ev_per_atom": {"mean": -2.951, "standard_error": 0.008, "cells": 5}, "reuss_lower_bound_on_youngs_modulus_gpa": 62.807, "neighbours": {"La": {"N": {"number": 1.623, "median_distance_angstrom": 2.486}, "O": {"number": 4.18, "median_distance_angstrom": 2.462}}, "N": {"La": {"number": 2.386, "median_distance_angstrom": 2.486}, "Y": {"number": 2.145, "median_distance_angstrom": 2.32}}, "O": {"La": {"number": 2.615, "median_distance_angstrom": 2.462}, "Y": {"number": 1.533, "median_distance_angstrom": 2.276}}, "Y": {"N": {"number": 1.956, "median_distance_angstrom": 2.32}, "O": {"number": 3.286, "median_distance_angstrom": 2.276}}}, "spectrum": {"note": "Near and below the gap it includes the defect states that so fast a quench leaves.", "photon_energy_ev": [2.0, 2.5, 3.0, 3.5, 4.0, 4.5, 5.0, 5.5, 6.0], "epsilon_2": [0.0, 0.0, 0.08, 0.474, 1.765, 2.952, 3.708, 4.041, 4.197]}, "notes_on_the_results": {"remarks": ["3 of the 6 melts showed Bragg peaks at first, and ended amorphous only when cooled again, faster.", "1 of the 6 melts ended with crystallites or stacked layers, and is left out.", "HSE06's highest filled and lowest empty levels at Γ, which may be a defect's, lie 2.75, 3.00, 2.76 eV apart in the cells. It puts the six levels on each side of the gap 0.77 eV further apart, on average, than r²SCAN does.", "Tauc's line is fitted to the cells' mean r²SCAN spectrum of independent electrons, raised by that much, where α is 30,000 to 200,000 cm⁻¹. α first reaches 10,000 cm⁻¹ at 3.25 eV and 100,000 cm⁻¹ at 3.85 eV.", "The cells' own indices are 2.327, 2.287, 2.275, and those cells' mean density is 5.661 g/cm³."]}, "run_times": ["melt and quench on the learned potential PET-MAD-S 1.6 (with VASP's single points, to correct its pressure), 6 runs (97 to 99 atoms): 7,526 to 13,697 s each on 4 vCPUs (AMD EPYC).", "r²SCAN+rVV10 relaxation in VASP, 5 runs (97 to 99 atoms): 767 to 2,801 s each on 16 vCPUs (AMD EPYC).", "r²SCAN response to a field in VASP, 3 runs (97 to 99 atoms): 4,538 to 4,787 s each on 16 vCPUs (AMD EPYC).", "r²SCAN response to a field in VASP (again, by damped steps, as the Born charges had missed their sum rule) (99 atoms): 3,650 s on 16 vCPUs (Intel Xeon).", "r²SCAN+rVV10 force constants in VASP, 3 runs (97 to 99 atoms): 1,084 to 1,305 s each on 16 vCPUs (AMD EPYC).", "r²SCAN+rVV10 elastic constants in VASP, 5 runs (97 to 99 atoms): 1,630 to 2,642 s each on 16 vCPUs (AMD EPYC, Intel Xeon).", "HSE06 levels in VASP, 3 runs (97 to 99 atoms): 553 to 668 s each on 16 vCPUs (AMD EPYC).", "r²SCAN optical spectrum in VASP, 3 runs (97 to 99 atoms): 1,195 to 1,655 s each on 16 vCPUs (AMD EPYC, Intel Xeon)."]}